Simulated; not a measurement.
{"material": "amorphous SiO₂/largely crystalline HfO₂ with an oxide layer of 50% In and 50% U", "family": "dipole layers between amorphous silica and largely crystalline hafnia", "design": {"dopant": "U", "codopant": "In", "share": 50}, "added_cations_1e14_per_cm2": {"In": 3.63, "U": 3.63}, "method": "Learned potentials made this structure. NEP89 quenched the two films, and PET-MAD relaxed them, and then, with every mass set to 25 u, melted the middle of the stack at 5000 K, held it at 3200 K for 4.5 ps, cooled it to 1400 K in 9 ps and then to 100 K, and relaxed it. r²SCAN at 500 eV (PAW, Γ point, dipole correction) then relaxed it for up to 12 steps, towards 0.12 eV/Å. Atoms tagged 0 stayed where the potentials put them, and those tagged 2 moved as one body. The undoped stacks' and crystalline oxides' values were calculated beforehand in the DFT code, with the same PAW files. A threshold shift is the vacuum step of a blank, which is the same stack with a layer of HfO₂, less this stack's.", "check_against_measurements": "This method missed its check: for six elements, differences between mean shifts were 0.32 V off, where 0.25 was allowed and predicting no change gives 0.44. That supports a large change's direction, and not its size. The other quantities are unchecked. No measured shift was compared for In. No measured shift was compared for U.", "limits": "There is no silicon channel, gate metal or fixed charge, and the layer was put at the interface by hand. The potentials have no explicit long-range electrostatics. PET-MAD's energies favour large dipoles more than r²SCAN's do, so it probably exaggerates differences between layers. The slab's free faces can set its gap. The melt's height is fixed by an assumed volume for each oxide, which the added thickness mostly repeats.", "note": "This is one small glass. Its step scatters from glass to glass by 0.6 to 1.2 V, depending on the layer, so only the mean of many is a prediction. A state's shares are as the DFT code divides it among the atoms, and another division would give other shares.", "zero_of_the_shifts": "The blank only adds HfO₂ to HfO₂, which should shift nothing, yet its vacuum step lies 0.26 ± 0.05 V from that of the stack with no layer, for an unknown cause. So the zero of these shifts is unsure by about that much, and those from the blank were mostly more negative than the measured ones. This layer's mean shift is negative from the blank and positive from the stack with no layer, so the calculation doesn't show which way it moves a threshold.", "threshold_shift_of_all_cells_V": {"mean": -0.14, "standard_error": 0.062, "cells": 125, "mean_from_the_stack_with_no_layer": 0.115}, "r2SCAN": {"vacuum_step_hafnia_less_silica_eV": -1.411, "slab_gap_eV": 1.951, "highest_filled_state_shares": {"O": 0.89, "Si": 0.01, "Hf": 0.01, "In": 0.01, "U": 0.08}, "lowest_empty_state_shares": {"O": 0.11, "Si": 0.0, "Hf": 0.0, "In": 0.0, "U": 0.89}, "threshold_shift_V": -0.366, "largest_force_left_eV_per_angstrom": 1.074, "dopants": {"In": {"effective_coordination_number": 5.1, "oxygen_bond_angstrom": 2.148, "share_of_its_oxygens_on_Si": 0.38, "share_of_its_oxygens_on_Hf": 0.57}, "U": {"effective_coordination_number": 4.74, "oxygen_bond_angstrom": 2.042, "share_of_its_oxygens_on_Si": 0.24, "share_of_its_oxygens_on_Hf": 0.35}}, "Si_O_Si_bridges": 39, "oxygens_on_one_Si": 19, "O_O_bonds": 0}, "structure_from_the_learned_potentials": {"cell_angstrom": [10.5, 10.5, 30.0], "elements": "O O Si O Si Si Si O O O O Si O O O O O O O Si O Si O Si O Si Si O O Si O Si O O O O O Si O O Si O Si Si O O Si O O O O Si Si O O O Si O Si O O O O O O O O Si O Si Si O O O O O Hf O O Hf Hf Hf O O Hf O O O O O Hf O O Hf Hf Hf Hf O O O O O Hf O Hf O O O Hf O O O O O O O Hf Hf Hf Hf Hf O Hf Hf O O O O O O Hf O O Hf O O O Hf O O Hf O O O In O O U O U In In U O O O O In O U O O O O O O O O O O", "tags": "10101110010010010110101010010010010000111011101000000100111001110110001011212111111121122221121212111121122121122222111111212111111121111221111111111111111111111111111111", "positions_angstrom": [[3.453, 1.394, 9.954], [4.858, 1.587, 7.538], [5.019, 6.903, 9.405], [4.294, 5.002, 6.616], [5.96, 1.164, 15.869], [4.266, 1.14, 11.349], [5.117, 5.341, 15.742], [9.667, 4.363, 6.021], [8.791, 8.791, 8.164], [4.05, 6.551, 15.605], [9.619, 6.216, 7.684], [8.195, 3.984, 6.641], [4.2, 5.854, 10.31], [8.882, 0.385, 5.069], [7.023, 5.058, 6.285], [9.741, 4.535, 10.254], [2.601, 3.229, 5.805], [3.596, 1.566, 12.837], [5.534, 2.13, 11.426], [2.325, 1.642, 5.906], [9.159, 1.562, 14.442], [7.65, 1.052, 5.915], [9.88, 2.734, 19.339], [9.894, 7.629, 8.42], [4.618, 10.061, 11.377], [5.708, 5.776, 6.873], [1.197, 8.036, 6.145], [6.606, 2.478, 16.515], [0.794, 8.129, 7.742], [0.125, 5.529, 6.59], [5.813, 8.0, 10.317], [8.999, 10.402, 8.17], [2.305, 1.253, 7.509], [3.52, 6.929, 12.548], [0.942, 1.291, 5.163], [7.701, 0.554, 7.467], [5.988, 5.991, 8.461], [3.509, 1.893, 8.415], [6.748, 9.225, 12.722], [5.87, 5.92, 12.37], [4.326, 5.715, 11.896], [0.524, 9.231, 5.292], [6.08, 9.343, 11.243], [0.126, 1.75, 13.812], [8.204, 2.33, 10.496], [8.339, 3.732, 8.238], [9.949, 5.947, 11.06], [3.242, 3.494, 8.425], [4.696, 9.592, 6.981], [5.389, 7.23, 6.211], [7.774, 2.646, 5.862], [4.857, 0.524, 6.28], [4.173, 8.086, 6.889], [7.165, 4.667, 10.481], [3.883, 7.493, 8.383], [3.593, 0.827, 5.296], [8.363, 3.783, 9.84], [0.527, 2.395, 12.386], [7.279, 5.174, 12.027], [1.544, 5.079, 7.25], [6.196, 0.616, 5.382], [8.843, 0.376, 12.219], [3.748, 4.265, 12.38], [9.98, 7.221, 10.009], [0.556, 6.672, 5.524], [9.448, 0.327, 9.638], [0.8, 5.813, 11.914], [10.387, 0.167, 5.649], [2.803, 8.039, 6.028], [2.924, 4.26, 7.02], [8.354, 0.752, 10.744], [10.269, 0.291, 7.26], [4.992, 2.804, 21.663], [8.422, 1.053, 22.092], [6.06, 4.554, 23.107], [0.446, 1.09, 21.003], [1.785, 6.301, 24.084], [5.022, 6.298, 21.626], [2.984, 1.073, 20.355], [1.573, 6.27, 20.327], [7.905, 10.451, 13.892], [3.312, 1.066, 18.277], [7.438, 1.081, 18.608], [8.425, 8.156, 22.171], [9.47, 1.052, 23.862], [0.446, 4.58, 20.922], [10.221, 5.857, 18.98], [6.058, 1.054, 23.114], [8.256, 2.802, 24.208], [3.114, 8.052, 24.045], [6.948, 6.307, 22.489], [7.31, 9.778, 20.389], [3.018, 4.592, 20.304], [1.785, 9.798, 24.087], [4.045, 8.049, 22.182], [6.948, 2.803, 22.489], [1.353, 2.791, 20.545], [8.254, 6.296, 24.204], [5.144, 4.968, 17.39], [9.882, 9.882, 19.631], [7.813, 6.271, 20.561], [7.598, 4.681, 18.468], [9.472, 4.552, 23.849], [7.92, 8.117, 18.237], [6.999, 6.409, 17.55], [3.11, 1.05, 24.035], [0.033, 2.794, 23.145], [2.32, 6.475, 18.352], [6.948, 9.804, 22.492], [8.467, 4.446, 22.139], [2.529, 6.313, 22.203], [8.253, 9.798, 24.215], [0.032, 6.3, 23.148], [0.032, 9.798, 23.157], [6.057, 8.054, 23.116], [0.745, 4.547, 24.922], [4.056, 4.558, 22.19], [4.036, 1.051, 22.181], [6.623, 9.654, 18.34], [8.936, 4.544, 20.134], [5.45, 3.004, 13.226], [6.217, 1.277, 14.231], [9.47, 8.052, 23.857], [8.901, 1.029, 20.104], [3.112, 4.554, 24.034], [7.468, 2.921, 20.43], [0.096, 8.104, 17.628], [2.484, 9.754, 22.221], [0.92, 0.312, 14.264], [4.624, 2.622, 18.603], [3.452, 8.279, 18.188], [4.96, 9.805, 21.704], [0.745, 1.052, 24.931], [6.571, 2.922, 18.422], [5.422, 7.729, 18.024], [6.577, 6.032, 15.669], [1.943, 1.217, 16.612], [1.784, 2.799, 24.082], [0.744, 8.047, 24.929], [2.048, 9.897, 18.6], [1.329, 9.798, 20.464], [1.952, 2.699, 18.623], [3.094, 8.047, 20.247], [2.534, 2.839, 22.24], [8.933, 8.061, 20.111], [0.945, 2.864, 14.773], [3.211, 9.131, 13.962], [0.291, 9.479, 16.158], [7.033, 10.359, 10.381], [2.581, 7.378, 14.312], [2.982, 0.622, 14.586], [1.59, 4.12, 12.789], [0.25, 6.109, 16.97], [4.341, 1.08, 16.112], [7.192, 3.886, 13.008], [10.022, 0.652, 17.082], [8.632, 6.078, 12.08], [3.352, 4.428, 18.252], [4.806, 4.048, 14.859], [0.448, 2.559, 16.87], [9.077, 9.363, 15.12], [0.535, 7.627, 15.212], [1.916, 5.611, 14.395], [1.647, 4.495, 16.89], [9.696, 3.929, 16.806], [0.501, 7.898, 20.732], [6.673, 10.278, 16.324], [8.928, 6.368, 16.577], [4.652, 10.074, 18.495], [2.483, 8.737, 16.406]]}, "structure_after_r2SCAN": {"cell_angstrom": [10.5, 10.5, 30.0], "elements": "O O Si O Si Si Si O O O O Si O O O O O O O Si O Si O Si O Si Si O O Si O Si O O O O O Si O O Si O Si Si O O Si O O O O Si Si O O O Si O Si O O O O O O O O Si O Si Si O O O O O Hf O O Hf Hf Hf O O Hf O O O O O Hf O O Hf Hf Hf Hf O O O O O Hf O Hf O O O Hf O O O O O O O Hf Hf Hf Hf Hf O Hf Hf O O O O O O Hf O O Hf O O O Hf O O Hf O O O In O O U O U In In U O O O O In O U O O O O O O O O O O", "tags": "10101110010010010110101010010010010000111011101000000100111001110110001011212111111121122221121212111121122121122222111111212111111121111221111111111111111111111111111111", "positions_angstrom": [[3.4, 1.325, 9.896], [4.858, 1.587, 7.538], [4.999, 6.894, 9.408], [4.294, 5.002, 6.616], [5.21, 1.151, 15.643], [3.993, 1.126, 11.39], [4.289, 5.538, 15.68], [9.667, 4.363, 6.021], [8.791, 8.791, 8.164], [3.076, 6.609, 15.511], [9.619, 6.216, 7.684], [8.195, 3.984, 6.641], [4.093, 5.868, 10.253], [8.882, 0.385, 5.069], [7.023, 5.058, 6.285], [9.694, 4.491, 10.299], [2.601, 3.229, 5.805], [2.841, 1.402, 12.534], [5.218, 2.149, 11.632], [2.325, 1.642, 5.906], [8.674, 1.586, 14.562], [7.65, 1.052, 5.915], [8.848, 2.866, 19.372], [9.894, 7.629, 8.42], [4.481, 10.067, 11.467], [5.708, 5.776, 6.873], [1.197, 8.036, 6.145], [5.646, 2.501, 16.378], [0.794, 8.129, 7.742], [0.125, 5.529, 6.59], [5.733, 7.981, 10.393], [8.999, 10.402, 8.17], [2.305, 1.253, 7.509], [3.491, 6.768, 12.657], [0.942, 1.291, 5.163], [7.701, 0.554, 7.467], [5.988, 5.991, 8.461], [3.509, 1.893, 8.415], [6.57, 9.232, 12.795], [5.656, 5.405, 12.344], [4.094, 5.554, 11.809], [0.524, 9.231, 5.292], [5.93, 9.348, 11.302], [-0.593, 1.52, 13.4], [8.061, 2.298, 10.469], [8.339, 3.732, 8.238], [9.856, 5.941, 11.047], [3.242, 3.494, 8.425], [4.696, 9.592, 6.981], [5.389, 7.23, 6.211], [7.774, 2.646, 5.862], [4.857, 0.524, 6.28], [4.173, 8.086, 6.889], [7.121, 4.626, 10.443], [3.883, 7.493, 8.383], [3.593, 0.827, 5.296], [8.326, 3.739, 9.825], [-0.023, 2.225, 12.024], [7.25, 5.07, 11.996], [1.544, 5.079, 7.25], [6.196, 0.616, 5.382], [8.672, 0.567, 12.441], [3.471, 4.098, 12.131], [9.966, 7.207, 10.01], [0.556, 6.672, 5.524], [9.35, 0.275, 9.705], [0.673, 5.737, 11.961], [10.387, 0.167, 5.649], [2.803, 8.039, 6.028], [2.924, 4.26, 7.02], [8.282, 0.75, 10.832], [10.269, 0.291, 7.26], [3.922, 2.9, 21.537], [7.349, 1.145, 21.964], [4.98, 4.655, 22.976], [-0.567, 1.174, 20.884], [0.705, 6.401, 23.953], [3.962, 6.393, 21.501], [1.944, 1.162, 20.196], [0.563, 6.33, 20.193], [7.381, 10.478, 14.084], [2.303, 1.126, 18.185], [6.488, 1.188, 18.462], [7.337, 8.23, 22.038], [8.39, 1.153, 23.73], [-0.559, 4.694, 20.853], [9.274, 5.912, 18.866], [4.978, 1.155, 22.983], [7.176, 2.902, 24.077], [2.035, 8.153, 23.914], [5.868, 6.407, 22.358], [6.27, 9.894, 20.251], [1.982, 4.633, 20.146], [0.705, 9.899, 23.956], [2.995, 8.149, 22.09], [5.869, 2.904, 22.358], [0.312, 2.894, 20.347], [7.174, 6.397, 24.073], [4.254, 5.021, 17.288], [8.86, 9.961, 19.536], [6.724, 6.382, 20.337], [6.715, 4.697, 18.29], [8.392, 4.653, 23.718], [7.035, 8.254, 18.116], [6.119, 6.53, 17.613], [2.031, 1.151, 23.904], [-1.046, 2.895, 23.014], [1.413, 6.53, 18.234], [5.869, 9.905, 22.361], [7.376, 4.59, 22.006], [1.484, 6.399, 22.076], [7.174, 9.899, 24.084], [-1.047, 6.4, 23.017], [-1.048, 9.899, 23.026], [4.978, 8.155, 22.985], [-0.335, 4.648, 24.79], [2.983, 4.65, 22.073], [2.968, 1.155, 22.071], [5.717, 9.778, 18.242], [7.929, 4.624, 20.026], [5.417, 3.289, 13.237], [5.793, 1.383, 14.102], [8.39, 8.153, 23.726], [7.907, 1.14, 20.006], [2.033, 4.655, 23.902], [6.388, 3.025, 20.306], [-0.615, 8.152, 17.413], [1.429, 9.855, 22.093], [0.232, 0.148, 14.022], [3.614, 2.688, 18.387], [2.588, 8.314, 18.19], [3.9, 9.907, 21.575], [-0.335, 1.153, 24.8], [5.576, 3.016, 18.273], [4.521, 7.798, 18.126], [5.651, 6.41, 15.728], [1.169, 1.157, 16.364], [0.704, 2.9, 23.951], [-0.336, 8.147, 24.798], [1.087, 9.92, 18.474], [0.302, 9.899, 20.333], [0.896, 2.757, 18.379], [2.117, 8.145, 20.145], [1.458, 2.919, 22.103], [7.948, 8.139, 20.026], [0.349, 2.691, 14.356], [1.922, 8.72, 13.593], [-0.15, 9.476, 16.038], [6.952, 10.362, 10.528], [1.722, 6.841, 13.85], [2.325, 0.259, 14.171], [1.421, 3.601, 12.55], [-0.685, 6.03, 16.83], [3.618, 0.913, 15.612], [7.332, 3.823, 13.033], [9.296, 0.77, 17.031], [8.497, 6.121, 12.021], [2.367, 4.502, 18.078], [4.383, 4.291, 14.662], [-0.406, 2.482, 16.385], [8.576, 9.309, 15.211], [-0.002, 7.198, 15.133], [1.688, 4.994, 14.127], [0.776, 4.598, 16.62], [8.864, 3.943, 16.504], [-0.488, 7.98, 20.612], [6.05, 10.32, 16.096], [8.029, 6.474, 16.51], [3.733, 10.185, 18.259], [1.761, 8.996, 16.288]]}, "run_times": ["melt and quench of 2 cells with the learned potential PET-MAD, 64 runs (170 atoms): 2,720 to 5,560 s each on 4 vCPUs (AMD EPYC, Intel Xeon).", "r²SCAN relaxation, 128 runs (170 atoms): 458 to 3,159 s each on 16 vCPUs (AMD EPYC, Intel Xeon).", "HSE06 single point, 4 runs (170 atoms): 828 to 1,350 s each on 16 vCPUs (AMD EPYC, Intel Xeon)."]}